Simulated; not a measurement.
{"formula": "CaAg2GeSe4", "space_group": "Pmn2_1", "property": "refractive index and optical absorption", "method": {"name": "r²SCAN+rVV10 by independent particles, moved to HSE06's gap, without excitons, local fields, phonons or spin–orbit coupling", "program": "dft", "known_error": "In our tests on 54 crystals with direct gaps over 1.2 eV, it missed the refractive index measured below the gap by 3% on average, while Abbe numbers were about a quarter too high, and absorption near the edge was often only half the measured."}, "notes": ["The onsets share the error of HSE06's gap. In our tests on 80 compounds of Cu or Ag, HSE06 missed the measured gap by 0.35 eV on average, and was usually too narrow.", "The remaining notes are on the crystal's structure and ground state.", "r²SCAN+rVV10 puts Cu's and Ag's filled d levels too high, so such a compound's gap is typically 0.6 to 1.1 eV too narrow, and can close."], "caution": "Some of these results are doubtful; see the notes after them.", "values": {"refractive_index_at_long_wavelengths": 2.53, "electronic_permittivity": 6.42, "refractive_index_at_589_nm": 2.89, "refractive_index_at_589_nm_by_polarisation": {"along a": 2.82, "along b": 2.92, "along c": 2.93}, "birefringence_at_long_wavelengths": 0.046, "birefringence_at_589_nm": 0.105, "abbe_number": null, "onset_of_direct_absorption_at_1_per_μm_eV": 1.97, "onset_above_band_gap_eV": 0.08, "onset_of_direct_absorption_at_10_per_μm_eV": 2.7, "direct_absorption_at_589_nm_per_μm": 2.4, "efficiency_of_an_ideal_solar_cell_0.5_μm_thick_by_direct_absorption_percent": 22.6}, "structure": {"cell": {"a": 8.954, "b": 7.147, "c": 6.725}, "sites": [["Ag", "4b", 0.2394, 0.2105, 0], ["Ca", "2a", 0, 0.3252, 0.442], ["Ge", "2a", 0, 0.6926, 0.988], ["Se", "2a", 0, 0.3779, 0.8753], ["Se", "2a", 0, 0.7106, 0.3391], ["Se", "4b", 0.215, 0.8502, 0.8775]], "relaxed_in": "r²SCAN+rVV10", "starting_structure": "a calculated one from the Alexandria database"}, "ground_state": {"method": "r²SCAN+rVV10", "program": "dft", "energy_above_hull_meV_per_atom": 79, "magnetic_order": "none"}, "notes_on_the_results": {"notes": ["Every transition is moved up by 0.57 eV, which makes the least direct gap 1.89 eV, as in HSE06. That is also its band gap.", "The transition across r²SCAN+rVV10's least direct gap, at Γ, is allowed: its Kane energy 2|p|²/m is 2.22 eV, as a mean over polarisations (0.00 along a, 0.00 along b and 6.7 along c). Another strong transition lies only 0.11 eV higher, and isn't counted.", "Some polarisation reaches 1 per μm at 1.90 eV, and at 2.18 eV all of them do, a spread of 0.28 eV. By axis, it is first reached at 2.02 eV along a, 2.18 eV along b and 1.90 eV along c.", "Up to 9 eV, the mean ε₂, smoothed by 0.1 eV, has peaks of 4.2 at 3.1 eV, 8.5 at 5.1 eV and 5.6 at 8.4 eV.", "Light of 589 nm lies above the direct gap, so the index there is the real part of a complex one, which we haven't tested and which can change fast with the wavelength. The mean index rises by 0.1740 from 656 to 486 nm, for an Abbe number of 10.9, which doesn't count, since the crystal absorbs at or near those wavelengths.", "Sunlight (AM1.5G) offers 17.3 mA/cm² above the band gap of 1.89 eV, of which a film 500 nm thick on a mirror, with no reflection at its front, absorbs 15.5. With only the radiative loss of a perfect absorber with that gap, a film's efficiency would be 22.6%."]}, "run_times": {"this_property": ["HSE06 single point with band energies (16 atoms, 32 k-points, bands at 1 k-point): 26 s on 32 vCPUs (AMD EPYC).", "r²SCAN+rVV10 single point with independent-particle optics (16 atoms, 48 k-points, 24-point k-mesh for the optics, 214 bands, k·p interpolation between the k-points): 1.7 min on 4 vCPUs (AMD EPYC).", "r²SCAN+rVV10 single point with independent-particle optics (16 atoms, 48 k-points, 1 k-point for the optics, 35 empty bands): 59 s on 4 vCPUs (AMD EPYC).", "Together these used 25 vCPU-minutes."]}}